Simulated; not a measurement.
{"formula": "ZrMo2", "space_group": "Fd-3m", "property": "the elastic constants, and the bulk, shear and Young's moduli", "method": {"name": "small strains, starting from the crystal as relaxed in optB86b-vdW", "program": "VASP 6.6.1", "run_in": "optB86b-vdW", "as_run": ["VASP strained the relaxed crystal, in optB86b-vdW."], "in_general": "The cell is strained slightly along each independent direction, its atoms are relaxed, and the elastic constants are read from the stresses, in the ground state's own method and magnetic order. The moduli are Hill's means for a dense polycrystal at 0 K. They say how a perfect crystal gives at first, and nothing of when it yields or breaks. Our DFT code, VASP or ABINIT gives the forces and stresses, and our own scripts fit the constants to them. Outside our DFT code they also relax the atoms, and they correct VASP's stress for its cutoff."}, "notes": ["VASP strained the relaxed crystal, in optB86b-vdW."], "structure": {"origin_choice": 2, "cell": {"a": 7.565}, "sites": [["Zr", "8a", 0.125, 0.125, 0.125], ["Mo", "16d", 0.5, 0.5, 0.5]], "relaxed_in": "optB86b-vdW", "starting_structure": "a measured one from the Crystallography Open Database"}, "values": {"bulk_modulus_in_GPa": 198, "shear_modulus_in_GPa": 58, "Young's_modulus_in_GPa": 159}, "notes_on_the_results": {"notes": ["Elastic constants in GPa (atoms relaxed under strains of about 2%): C₁₁ = 265, C₁₂ = 165, C₄₄ = 64.6.", "A polycrystal, by Hill's mean: bulk modulus 198 GPa, shear modulus 58.2 GPa, Young's modulus 159 GPa, Poisson's ratio 0.37."]}, "run_times": {"this_calculation": ["The learned potential PET-OMat, finite-difference Hessian to precondition DFT's relaxation, 2 runs (6 atoms): 9 s each on 4 vCPUs (AMD EPYC).", "VASP, optB86b-vdW relaxation in a fixed cell for the elastic constants, 2 runs (6 atoms, 13×13×13 k-mesh, 3 steps): 6.8 to 7.5 min each on 16 vCPUs (AMD EPYC).", "Together these used 3.8 vCPU-hours."]}}